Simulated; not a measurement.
{"formula": "Rh2CrSn", "space_group": "P4/mmm", "property": "Mössbauer parameters", "of": {"nucleus": "119Sn"}, "method": {"name": "r²SCAN", "program": "dft", "known_error": "In our tests its isomer shifts missed 27 measured ones by 0.12 mm/s on average, and its splittings were typically a quarter off, and too large for tin(II)."}, "notes": ["The parameters are for atoms at rest. Velocities are for the γ ray of 23.87 keV. The splitting has the sign of eQVzz, for the excited level's tabulated quadrupole moment Q of −132 mb (Stone, IAEA, INDC(NDS)-0833, 2021).", "The hyperfine field rests on the calculated magnetic order, leaves out its orbital and dipolar parts, and isn't given as a value. At Sb in Pd₂MnSb it was 15% too large (Phys. Rev. C 13, OSTI 7362589).", "The isomer shift is against CaSnO₃ or SnO₂, from the density at the nucleus by a straight line that is fitted to the measured shifts of 27 sites. How well it ranks similar crystals hasn't been tested.", "Spin–orbit coupling is left out, which can move the gradients at and beside Sn. In our tests it moved some heavy elements' by next to nothing, and Bi's in Bi₂Se₃ by over half.", "The gradients are those of the magnetic state, whose order, uneven filling of the orbitals or slight distortion can give a site a gradient or an asymmetry that the structure's symmetry forbids.", "The remaining notes are on the crystal's structure and ground state.", "r²SCAN puts the magnetic metals Cr, Fe and Co too low in energy beside many of their compounds, so one that has been made can seem unstable, most of all where that element is among its competing phases.", "r²SCAN can give a metal moments that are too large, or that the real one lacks, and can choose the wrong order."], "caution": "The crystal's structure or ground state is in some doubt; see the notes after the results.", "values": {"sites": {"Sn": {"isomer_shift_mm_per_s": 1.36, "quadrupole_splitting_mm_per_s": -0.26, "Vzz_1e21_V_per_m2": 3.18, "asymmetry": 0, "Vzz_axis": "along c", "contact_hyperfine_field_T": null}}}, "structure": {"cell": {"a": 4.164, "c": 3.538}, "sites": [["Rh", "2e", 0, 0.5, 0.5], ["Cr", "1a", 0, 0, 0], ["Sn", "1c", 0.5, 0.5, 0]], "relaxed_in": "r²SCAN", "starting_structure": "a calculated one from the Alexandria database"}, "ground_state": {"method": "r²SCAN", "program": "dft", "energy_above_hull_meV_per_atom": 69, "magnetic_order": "antiferromagnetic"}, "notes_on_the_results": {"notes": ["At Sn the calculation gives a contact hyperfine field of zero.", "By Löwdin's projections, Sn's valence shell holds 1.31 s and 2.78 p electrons, of which the p orbital along the axis of Vzz holds 0.86 electrons, and the two across it 0.96 each on average. These counts move charge from anions to cations, so they compare only between sites with like neighbours, and to about 0.03 electron. In our tests an imbalance of under 0.2 electron followed the gradient poorly. In a few test crystals an s electron was worth about +3.6 mm/s of shift, and a p electron −0.4.", "The remaining notes are on the crystal's structure and ground state.", "The crystal lies 69 meV per atom above another structure of this formula, one from the Materials Project in space group I4/mmm."]}, "run_times": {"this_property": ["r²SCAN single point with electric field gradients, 2 runs (8 atoms, spin-polarised): 11 s (1,536 k-points) and 26 s (15×15×15 k-mesh) on 16 vCPUs (Intel Xeon).", "r²SCAN single point (8 atoms, 12×12×12 k-mesh, spin-polarised): 11 s on 16 vCPUs (AMD EPYC).", "Together these used 13 vCPU-minutes."]}}